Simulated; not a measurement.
{"material": "amorphous SiO₂/largely crystalline HfO₂ with an oxide layer of 50% Ca and 50% Mg, at 10.9×10¹⁴ cations/cm²", "family": "thinner and thicker dipole layers between amorphous silica and largely crystalline hafnia", "design": {"dopant": "Ca", "codopant": "Mg", "share": 50, "cations": 12}, "added_cations_1e14_per_cm2": {"Ca": 5.44, "Mg": 5.44}, "method": "Learned potentials made this structure. NEP89 quenched the two films, and PET-MAD relaxed them, and then, with every mass set to 25 u, melted the middle of the stack at 5000 K, held it at 3200 K for 4.5 ps, cooled it to 1400 K in 9 ps and then to 100 K, and relaxed it. r²SCAN at 500 eV (PAW, Γ point, dipole correction) then relaxed it for up to 12 steps, towards 0.12 eV/Å. Atoms tagged 0 stayed where the potentials put them, and those tagged 2 moved as one body. The undoped stacks' and crystalline oxides' values were calculated beforehand in the DFT code, with the same PAW files. A threshold shift is the vacuum step of a blank, which is the same stack with a layer of HfO₂, less this stack's. The blank's layer has as many cations as this one. What HSE06 adds to the blank is taken from a blank with eight. No cell was tested for whether bonds still join the silica to the hafnia.", "check_against_measurements": "At this dose the method failed its check. With La, Al and Y, mean shifts from the blank were 0.37 V off, where predicting no shift gives 0.29, though the three came out in the measured order. From the stack with no layer, which wasn't the check's zero, they were 0.20 V off. The measured values were interpolated or scaled from other doses, and the other elements and quantities are unchecked at this one. No measured shift was compared for Ca. Measured with Mg alone, in other stacks: −0.2 V (Ritzenthaler et al., ICICDT 2015) and −0.5 V (Sato et al., VLSI Symposium 2008), both at unknown doses.", "limits": "There is no silicon channel, gate metal or fixed charge, and the layer was put at the interface by hand. The potentials have no explicit long-range electrostatics. PET-MAD's energies favour large dipoles more than r²SCAN's do, so it probably exaggerates differences between layers. The slab's free faces can set its gap. The melt's height is fixed by an assumed volume for each oxide, which the added thickness mostly repeats.", "note": "This is one small glass. Its step scatters from glass to glass by 0.6 to 1.2 V, depending on the layer, so only the mean of many is a prediction. A state's shares are as the DFT code divides it among the atoms, and another division would give other shares.", "zero_of_the_shifts": "The blank only adds HfO₂ to HfO₂, which should shift nothing, yet its vacuum step lies 0.41 ± 0.05 V from that of the stack with no layer, for an unknown cause. So the zero of these shifts is unsure by about that much, and those from the blank were mostly more negative than the measured ones.", "threshold_shift_of_all_cells_V": {"mean": -1.0, "standard_error": 0.08, "cells": 127, "mean_from_the_stack_with_no_layer": -0.579}, "r2SCAN": {"vacuum_step_hafnia_less_silica_eV": -0.656, "slab_gap_eV": 3.899, "highest_filled_state_shares": {"Si": 0.0, "O": 0.96, "Hf": 0.04, "Ca": 0.0, "Mg": 0.0}, "lowest_empty_state_shares": {"Si": 0.05, "O": 0.59, "Hf": 0.19, "Ca": 0.07, "Mg": 0.09}, "threshold_shift_V": -1.594, "largest_force_left_eV_per_angstrom": 0.104, "dopants": {"Ca": {"effective_coordination_number": 5.25, "oxygen_bond_angstrom": 2.383, "share_of_its_oxygens_on_Si": 0.69, "share_of_its_oxygens_on_Hf": 0.5}, "Mg": {"effective_coordination_number": 4.19, "oxygen_bond_angstrom": 2.017, "share_of_its_oxygens_on_Si": 0.64, "share_of_its_oxygens_on_Hf": 0.41}}, "Si_O_Si_bridges": 37, "oxygens_on_one_Si": 22, "O_O_bonds": 0}, "structure_from_the_learned_potentials": {"cell_angstrom": [10.5, 10.5, 29.0], "elements": "Si O O O O Si Si O O O Si O Si O O Si Si O Si Si O O O O O O O Si O O Si O O O O O O O Si O Si Si O O Si O Si O O O O Si O O O O Si O O O Si O O Si O O Si O O Si Si Si O Hf Hf O O O O O O O O Hf O Hf O O O O O Hf O Hf O Hf O O O O O Hf Hf O O Hf Hf O O O O O Hf Hf O O O O Hf Hf O O O O Hf Hf O O O O Hf Hf O O Hf Hf O Hf Hf O O O Hf O Ca Ca Ca O O Mg Ca Ca Mg O Mg O O Ca O O O O O O Mg Mg Mg O", "tags": "000001011011011100101010101100101100001101100101011011011110000110100100221222121111112221212121122121112212111222111122122112111222222112212211111111111111111111111111", "positions_angstrom": [[2.89, 8.423, 5.652], [7.888, 6.806, 6.0], [8.286, 2.009, 6.978], [9.665, 8.575, 5.504], [4.387, 8.602, 5.076], [9.512, 0.464, 17.756], [6.776, 9.222, 8.533], [4.183, 3.231, 9.724], [9.969, 6.977, 12.949], [8.072, 8.752, 7.669], [7.922, 4.283, 17.186], [9.088, 7.788, 10.102], [1.938, 3.24, 6.719], [7.154, 10.243, 9.655], [0.695, 8.604, 14.684], [8.736, 6.282, 9.72], [1.843, 8.073, 8.193], [3.144, 2.26, 6.239], [9.764, 8.178, 14.061], [1.388, 6.0, 6.193], [6.583, 8.047, 11.804], [4.971, 0.527, 5.486], [2.961, 1.545, 19.362], [1.742, 9.541, 5.294], [9.646, 5.371, 10.804], [8.966, 5.626, 8.188], [9.212, 9.365, 13.091], [9.715, 5.446, 12.477], [0.643, 9.047, 7.652], [0.4, 2.81, 6.414], [0.268, 1.284, 10.012], [2.182, 4.626, 5.956], [4.576, 6.584, 10.725], [8.412, 4.764, 13.051], [7.006, 9.18, 5.241], [5.868, 2.868, 5.931], [1.496, 6.551, 7.725], [10.315, 5.756, 5.896], [3.254, 7.469, 11.011], [7.213, 5.844, 10.293], [8.16, 8.385, 6.075], [6.216, 1.584, 12.012], [6.386, 2.155, 10.412], [10.125, 0.452, 6.024], [8.85, 5.644, 6.564], [10.014, 2.317, 10.99], [0.329, 9.528, 6.114], [2.199, 7.958, 9.762], [4.987, 1.571, 7.99], [10.457, 10.356, 10.67], [2.232, 6.52, 11.893], [9.874, 1.693, 6.996], [1.984, 1.599, 10.096], [4.852, 0.769, 12.125], [2.157, 7.042, 5.216], [6.148, 7.85, 9.167], [6.145, 7.11, 10.574], [2.112, 4.149, 10.865], [1.623, 0.358, 12.729], [5.635, 9.435, 7.406], [4.702, 1.822, 6.398], [6.578, 3.609, 8.292], [3.113, 8.473, 7.269], [2.076, 4.905, 12.286], [8.015, 3.566, 15.716], [1.97, 3.516, 8.304], [2.575, 3.129, 9.74], [10.328, 1.296, 8.48], [8.047, 4.34, 6.1], [5.542, 2.607, 9.11], [7.188, 3.207, 6.822], [5.518, 9.542, 5.793], [3.447, 2.133, 22.096], [10.446, 0.663, 23.489], [10.363, 8.328, 19.728], [6.942, 2.133, 22.101], [5.191, 4.62, 23.866], [5.197, 7.061, 23.917], [1.811, 8.374, 20.291], [5.198, 9.87, 23.862], [8.539, 8.525, 20.324], [5.053, 8.538, 20.304], [8.347, 1.024, 18.779], [4.059, 0.051, 20.004], [4.911, 4.68, 15.557], [2.42, 1.424, 17.447], [10.443, 4.661, 21.909], [10.441, 7.384, 22.104], [10.452, 9.912, 21.905], [2.143, 2.076, 15.405], [1.699, 9.867, 23.86], [3.929, 9.303, 16.504], [3.444, 4.661, 21.91], [10.397, 4.616, 19.681], [10.444, 2.135, 22.103], [3.454, 7.387, 19.367], [3.486, 9.355, 18.579], [3.445, 7.382, 22.106], [8.692, 4.62, 23.864], [9.442, 4.272, 17.805], [6.949, 7.38, 22.098], [2.973, 3.936, 15.369], [5.198, 6.065, 16.911], [10.193, 9.554, 18.232], [1.699, 1.809, 23.912], [3.447, 0.663, 23.487], [3.379, 4.062, 19.476], [8.69, 7.065, 23.924], [5.888, 0.73, 19.634], [2.236, 5.757, 19.438], [4.697, 5.732, 18.838], [3.451, 9.907, 21.906], [6.945, 5.914, 23.493], [8.693, 3.25, 22.391], [5.189, 3.268, 20.256], [3.335, 7.29, 17.205], [1.403, 4.966, 15.748], [7.196, 5.758, 17.066], [6.944, 0.665, 23.492], [8.694, 8.5, 22.389], [6.561, 9.227, 17.845], [1.692, 4.617, 23.865], [8.698, 9.873, 23.857], [8.76, 3.456, 20.276], [7.031, 2.449, 19.8], [1.694, 8.498, 22.388], [3.122, 3.478, 17.522], [1.476, 3.485, 20.156], [1.992, 10.08, 16.643], [5.192, 1.813, 23.919], [5.194, 3.252, 22.391], [5.198, 8.498, 22.39], [1.688, 7.059, 23.918], [6.945, 9.91, 21.908], [10.44, 5.913, 23.494], [7.313, 8.674, 16.172], [8.873, 7.663, 15.297], [1.695, 3.251, 22.389], [3.442, 5.912, 23.496], [8.635, 0.056, 16.4], [8.692, 1.813, 23.918], [6.946, 4.658, 21.91], [1.519, 0.056, 14.654], [10.152, 1.174, 14.356], [0.989, 6.947, 16.643], [10.32, 3.071, 15.702], [6.521, 1.043, 17.077], [3.088, 4.365, 13.384], [3.422, 9.625, 14.613], [3.083, 0.312, 11.538], [8.081, 3.551, 11.063], [5.22, 9.251, 13.257], [6.926, 4.136, 14.207], [4.319, 0.754, 16.913], [10.228, 0.893, 12.436], [0.234, 1.532, 17.468], [3.509, 8.876, 11.682], [0.415, 8.334, 11.285], [0.574, 4.669, 12.882], [5.506, 7.762, 15.802], [6.379, 2.949, 12.839], [7.555, 0.693, 12.368], [6.882, 3.294, 18.012], [6.63, 10.054, 14.964], [7.981, 9.464, 11.229], [6.901, 9.436, 19.795], [8.335, 0.359, 14.302], [10.298, 6.544, 18.936]]}, "structure_after_r2SCAN": {"cell_angstrom": [10.5, 10.5, 29.0], "elements": "Si O O O O Si Si O O O Si O Si O O Si Si O Si Si O O O O O O O Si O O Si O O O O O O O Si O Si Si O O Si O Si O O O O Si O O O O Si O O O Si O O Si O O Si O O Si Si Si O Hf Hf O O O O O O O O Hf O Hf O O O O O Hf O Hf O Hf O O O O O Hf Hf O O Hf Hf O O O O O Hf Hf O O O O Hf Hf O O O O Hf Hf O O O O Hf Hf O O Hf Hf O Hf Hf O O O Hf O Ca Ca Ca O O Mg Ca Ca Mg O Mg O O Ca O O O O O O Mg Mg Mg O", "tags": "000001011011011100101010101100101100001101100101011011011110000110100100221222121111112221212121122121112212111222111122122112111222222112212211111111111111111111111111", "positions_angstrom": [[2.89, 8.423, 5.652], [7.888, 6.806, 6.0], [8.286, 2.009, 6.978], [9.665, 8.575, 5.504], [4.387, 8.602, 5.076], [9.396, 0.528, 17.71], [6.776, 9.222, 8.533], [4.169, 3.226, 9.722], [9.931, 6.976, 12.944], [8.072, 8.752, 7.669], [7.818, 4.331, 17.144], [9.078, 7.772, 10.12], [1.938, 3.24, 6.719], [7.134, 10.241, 9.658], [0.597, 8.611, 14.694], [8.726, 6.272, 9.721], [1.843, 8.073, 8.193], [3.144, 2.26, 6.239], [9.683, 8.183, 14.044], [1.388, 6.0, 6.193], [6.546, 8.024, 11.801], [4.971, 0.527, 5.486], [2.829, 1.596, 19.315], [1.742, 9.541, 5.294], [9.622, 5.35, 10.8], [8.966, 5.626, 8.188], [9.16, 9.364, 13.051], [9.684, 5.448, 12.468], [0.643, 9.047, 7.652], [0.4, 2.81, 6.414], [0.248, 1.273, 10.012], [2.182, 4.626, 5.956], [4.558, 6.557, 10.704], [8.383, 4.76, 13.045], [7.006, 9.18, 5.241], [5.868, 2.868, 5.931], [1.496, 6.551, 7.725], [10.315, 5.756, 5.896], [3.236, 7.439, 11.001], [7.196, 5.835, 10.281], [8.16, 8.385, 6.075], [6.168, 1.583, 12.004], [6.361, 2.147, 10.408], [10.125, 0.452, 6.024], [8.85, 5.644, 6.564], [9.995, 2.302, 10.993], [0.329, 9.528, 6.114], [2.19, 7.961, 9.76], [4.987, 1.571, 7.99], [10.399, 10.338, 10.622], [2.198, 6.498, 11.869], [9.874, 1.693, 6.996], [1.964, 1.585, 10.092], [4.801, 0.774, 12.122], [2.157, 7.042, 5.216], [6.144, 7.847, 9.161], [6.126, 7.093, 10.562], [2.076, 4.131, 10.854], [1.522, 0.232, 12.669], [5.635, 9.435, 7.406], [4.702, 1.822, 6.398], [6.578, 3.609, 8.292], [3.113, 8.473, 7.269], [2.036, 4.889, 12.273], [7.91, 3.584, 15.69], [1.97, 3.516, 8.304], [2.561, 3.112, 9.739], [10.328, 1.296, 8.48], [8.047, 4.34, 6.1], [5.533, 2.611, 9.108], [7.188, 3.207, 6.822], [5.518, 9.542, 5.793], [3.302, 2.201, 22.052], [10.301, 0.73, 23.445], [10.216, 8.405, 19.701], [6.797, 2.2, 22.056], [5.046, 4.688, 23.822], [5.052, 7.129, 23.872], [1.672, 8.411, 20.244], [5.053, 9.937, 23.818], [8.394, 8.593, 20.287], [4.911, 8.602, 20.261], [8.234, 1.112, 18.714], [3.938, 0.118, 19.964], [4.807, 4.734, 15.55], [2.305, 1.458, 17.406], [10.298, 4.728, 21.864], [10.296, 7.452, 22.059], [10.307, 9.98, 21.86], [2.052, 2.086, 15.343], [1.554, 9.935, 23.816], [3.816, 9.343, 16.472], [3.299, 4.729, 21.866], [10.277, 4.683, 19.644], [10.299, 2.203, 22.058], [3.317, 7.449, 19.335], [3.346, 9.42, 18.549], [3.3, 7.45, 22.062], [8.547, 4.688, 23.82], [9.342, 4.339, 17.742], [6.804, 7.448, 22.053], [2.89, 3.941, 15.352], [5.098, 6.125, 16.889], [10.067, 9.62, 18.198], [1.554, 1.876, 23.868], [3.302, 0.73, 23.443], [3.247, 4.11, 19.424], [8.546, 7.132, 23.879], [5.762, 0.798, 19.574], [2.078, 5.801, 19.316], [4.564, 5.784, 18.811], [3.306, 9.974, 21.861], [6.8, 5.982, 23.449], [8.548, 3.318, 22.347], [5.048, 3.327, 20.206], [3.238, 7.345, 17.176], [1.327, 4.97, 15.715], [7.094, 5.807, 17.009], [6.799, 0.732, 23.447], [8.549, 8.568, 22.344], [6.431, 9.273, 17.805], [1.547, 4.684, 23.82], [8.554, 9.941, 23.812], [8.631, 3.528, 20.23], [6.898, 2.527, 19.76], [1.549, 8.566, 22.344], [3.007, 3.498, 17.477], [1.35, 3.545, 20.127], [1.887, 10.105, 16.602], [5.047, 1.881, 23.874], [5.049, 3.32, 22.347], [5.053, 8.566, 22.345], [1.543, 7.127, 23.874], [6.8, 9.978, 21.864], [10.295, 5.98, 23.45], [7.203, 8.727, 16.139], [8.731, 7.693, 15.242], [1.55, 3.318, 22.344], [3.297, 5.98, 23.452], [8.523, 0.096, 16.361], [8.548, 1.881, 23.874], [6.801, 4.726, 21.865], [1.432, 0.068, 14.625], [10.078, 1.189, 14.316], [0.898, 6.904, 16.7], [10.214, 3.109, 15.634], [6.41, 1.102, 17.043], [3.057, 4.353, 13.363], [3.349, 9.686, 14.572], [3.044, 0.269, 11.556], [8.064, 3.524, 11.08], [5.162, 9.244, 13.267], [6.848, 4.173, 14.18], [4.208, 0.79, 16.886], [10.146, 0.841, 12.409], [0.125, 1.579, 17.4], [3.495, 8.835, 11.689], [0.414, 8.367, 11.318], [0.536, 4.663, 12.873], [5.402, 7.811, 15.75], [6.34, 2.958, 12.814], [7.5, 0.69, 12.349], [6.761, 3.373, 17.973], [6.53, 10.103, 14.926], [7.944, 9.439, 11.23], [6.758, 9.49, 19.754], [8.256, 0.386, 14.287], [10.145, 6.619, 18.921]]}, "run_times": ["melt and quench of 2 cells with the learned potential PET-MAD, 64 runs (168 atoms): 3,122 to 6,261 s each on 4 vCPUs (AMD EPYC, Intel Xeon).", "r²SCAN relaxation, 127 runs (168 atoms): 114 to 1,164 s each on 16 vCPUs (AMD EPYC, Intel Xeon).", "HSE06 single point, 4 runs (168 atoms): 612 to 856 s each on 16 vCPUs (AMD EPYC, Intel Xeon)."]}